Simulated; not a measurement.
{"formula": "MoFeB2", "space_group": "Amm2", "property": "magnetocrystalline anisotropy and orbital moments", "method": {"name": "r²SCAN with spin–orbit coupling, in the projected form, by second variation, summed by tetrahedra", "program": "dft", "known_error": "On 20 ferromagnetic metals in our tests, given their measured structures and orders, it had the measured easy direction for 16 and the anisotropy constant within a factor of two for 10, but another order can reverse its sign. r²SCAN has no unique form for spins that can tilt. On 60 random magnets with small cells, in the DFT code but with smearing, older PAW data and coarser k-meshes, the spin–orbit part in its multicollinear form, which we trust less, differed from the projected form's by a median of 21%, and had the other sign for 6. In the projected form, second variation came within 10% of self-consistent runs for 56 of the 58 of those that had both."}, "notes": ["The anisotropy field is 2K/M, the magnetic hardness is √(K/μ₀M²), and the bound on the energy product is for a coercivity as large as that field.", "The anisotropy is for 0 K, and includes the dipolar energy. We haven't tested the orbital moments against measurements.", "The remaining notes are on the crystal's structure and ground state.", "r²SCAN puts the magnetic metals Cr, Fe and Co too low in energy beside many of their compounds, so one that has been made can seem unstable, most of all where that element is among its competing phases.", "r²SCAN can give a metal moments that are too large, or that the real one lacks, and can choose the wrong order."], "values": {"anisotropy_constant_MJ_per_m3": 0.65, "anisotropy_energy_meV_per_magnetic_atom": 0.15, "easy_axis": "b", "hard_axis": "c", "direction_is_clear_of_the_k_point_error": true, "anisotropy_field_T": 2.2, "magnetic_hardness_parameter": 1.22, "bound_on_the_energy_product_kJ_per_m3": 109, "spin_magnetisation_T": 0.74, "orbital_moments_μB": {"spins along b": {"Mo": 0.003, "Fe": 0.052}, "spins along a": {"Mo": 0.005, "Fe": 0.042}}}, "structure": {"cell": {"a": 3.028, "b": 3.093, "c": 8.01}, "sites": [["Mo", "2a", 0, 0, 0], ["Fe", "2b", 0.5, 0, 0.2861], ["B", "2a", 0, 0, 0.7139], ["B", "2b", 0.5, 0, 0.5868]], "relaxed_in": "r²SCAN", "starting_structure": "a calculated one from the Alexandria database"}, "ground_state": {"method": "r²SCAN", "program": "dft", "energy_above_hull_meV_per_atom": 50, "magnetic_order": "ferromagnetic"}, "notes_on_the_results": {"notes": ["Spin–orbit coupling is added to the collinear state by second variation. In r²SCAN the spin moments within atomic spheres are Mo 0.15, Fe 2.27 μB.", "The easiest direction is b. Spins along a cost 0.152 meV per magnetic atom more, and along c, the hardest, 0.372. The barrier between the first two is K = 0.65 MJ/m³, to within about 0.09 from the k-points and how they are summed.", "In meV per magnetic atom, the energy along a less that along b is made of +0.156 from spin–orbit coupling in second variation with smearing, +0.001 from removing the smearing and −0.005 from the dipolar fields between the atoms (without a sample's shape). Half the change in each element's spin–orbit energy is Mo +0.178, Fe −0.023, B +0.000. That splits what two elements cause together equally between them, and would add up to the first part if second order were exact.", "Orbital moments are means over a site's atoms, projected on orthogonalised (Löwdin) atomic orbitals, in second variation, and positive where parallel to the atom's spin.", "The dipolar part is summed over the spin density of the run without spin–orbit coupling. It leaves out each atom's field on itself, taking an atom to be all the points that lie nearest to it.", "In its projected form, r²SCAN sees the spin density only along the direction that is being tested, so a tilt of the spins away from that direction has no exchange field.", "The finest k-mesh has 26,244 points. The directions' energies are summed on it by tetrahedra, which have no smearing but converge more slowly with the k-mesh. The density, the spin and orbital moments and the elements' shares have a Gaussian smearing of 0.1 eV. The PAW data and the cutoff, of 561 eV, are the defaults of the DFT code."]}, "run_times": {"this_property": ["r²SCAN single point (4 atoms, 972 k-points, spin-polarised): 10 s on 4 vCPUs (Intel Xeon).", "NumPy and SciPy, dipolar sum over the spin density: 1 s on 4 vCPUs (Intel Xeon).", "r²SCAN single point with force-theorem magnetic anisotropy, continued from the converged state, 2 runs (4 atoms, 972 k-points, spin-polarised): 77 s (7,776-point k-mesh for the non-self-consistent bands) and 2.9 min (26,244-point k-mesh for the non-self-consistent bands) on 4 vCPUs (Intel Xeon).", "Together these used 17 vCPU-minutes."]}}